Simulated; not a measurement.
{"formula": "MoB", "space_group": "Cmcm", "property": "optical response and colour of a metal", "method": {"name": "r²SCAN", "program": "dft", "known_error": "In our tests on 21 metals, its reflectance near 633 nm missed the measured one by 4 percentage points in the median, but by 19 to 28 in copper, TiN and AuAl₂, and in an earlier test by 38 in VN."}, "notes": ["The spectrum is that of independent particles, without local fields or spin–orbit coupling. The free electrons' damping isn't calculated, but taken as 0.1 eV. The transitions between bands are smeared by 0.1 eV, and their lifetimes, which would smooth peaks and dips, are left out.", "A reflectance is a flat surface's at normal incidence, and the colour is that of its mirror reflection in daylight. They and ε are means over polarisations. The film is free-standing and has that mean ε, and the sunlight is AM1.5G. The sphere is far smaller than the wavelength, and a value for a range is a mean over photon energy.", "The lowest plasmon is taken as the first energy at which ε₁ rises through zero with an ε₂ under 2, or under 5 if that zero is sharp.", "The remaining notes are on the crystal's structure and ground state.", "A real form can lie above another if it is made at high pressure or temperature. DFT can also misrank two forms, as r²SCAN puts rutile above anatase, and hcp Co above bcc."], "structure": {"cell": {"a": 3.147, "b": 8.493, "c": 3.083}, "sites": [["Mo", "4c", 0, 0.1444, 0.25], ["B", "4c", 0, 0.4402, 0.25]], "relaxed_in": "r²SCAN", "starting_structure": "a calculated one from the Materials Project"}, "values": {"unscreened_plasma_energy_of_free_electrons_eV": 6.86, "least_unscreened_plasma_energy_over_polarisations_eV": 6.12, "polarisation_of_plasmon_and_onset": "along c", "lowest_plasmon_eV": null, "interband_onset_eV": null, "reflectance_percent": {"450 nm": 52, "550 nm": 56, "633 nm": 63, "650 nm": 65}, "permittivity_at_633_nm": {"ε1": -8.5, "ε2": 19}, "interband_ε2": {"0.5 eV": 36, "0.75 eV": 33, "1 eV": 39, "1.25 eV": 37, "1.5 eV": 40, "2 eV": 18, "3 eV": 12, "5 eV": 19}, "plasmonic_quality_−ε1/ε2_at_633_nm": 0.45, "colour_CIELAB": {"L*": 80, "a*": 2, "b*": 4, "C*": 5}, "sunlight_absorbed_by_an_opaque_piece_percent": 35, "daylight_through_a_10_nm_film_percent": 24, "width_of_hyperbolic_range_eV": 0.0, "absorption_of_a_small_sphere_in_water_um2_per_um3": {"400 to 700 nm": 16, "700 to 1350 nm": 3.5}, "mean_interband_ε2_from_800_to_2500_nm": 37}, "ground_state": {"method": "r²SCAN", "program": "dft", "energy_above_hull_meV_per_atom": 12, "magnetic_order": "none"}, "notes_on_the_results": {"notes": ["The free electrons' plasma energy is 6.86 eV (6.1 along a, 6.7 along b and 7.6 along c). The plasmon is given for light polarised along c, where the crystal conducts best. That polarisation's ε₁ first rises through zero at 3.15 eV, but with an ε₂ of 7.5 that is too damped to count as a plasmon. That polarisation has no plasmon up to 24 eV.", "Up to 8 eV, the mean ε₂ of the transitions between bands has local peaks of 43 at 1.4 eV and 20 at 4.9 eV. For light polarised along c, the ε₂ of the transitions between bands is already over 1 at 0.3 eV, the lowest energy that is looked at, so no onset is given.", "At 633 nm, depending on the polarisation, it reflects 64% along a, 58% along b and 67% along c, a contrast of 9 points.", "Between 0.5 and 5 eV, a small sphere of it in water absorbs with its most prominent peak at 3.05 eV, where its cross-section for each volume is 27 μm² per μm³ and ε is −1.4 + 7.8i for the polarisation that absorbs most. The sphere's plasmon needs ε₁ near −3.5 and a small ε₂.", "From 4.76 eV to 5.28 eV, ε₁ is negative for one polarisation and positive for another, and that is the widest of several such stretches. But to count as hyperbolic it has to be larger in size than ε₂ in both, and no such range is 0.05 eV wide. Within that stretch it comes nearest at 4.93 eV, where ε is −4.3 + 20i along a, 4.4 + 20i along b and 3.2 + 19i along c.", "The remaining notes are on the crystal's structure and ground state.", "The crystal lies 12 meV per atom above another structure of this formula, a measured one (COD 9008953) in space group I4_1/amd."]}, "run_times": {"this_property": ["r²SCAN single point with independent-particle optics (4 atoms, 1,350 k-points, 25 empty bands): 2.0 min on 4 vCPUs (AMD EPYC)."]}}